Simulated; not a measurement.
{"formula": "Rb2Au2ZrSe4", "space_group": "C222", "property": "effective masses", "method": {"name": "r²SCAN+rVV10 without spin–orbit coupling or phonons, as the bare bands' conductivity masses, averaged over each edge's carriers at 300 K", "program": "The DFT code and BoltzTraP2 26.3.1", "known_error": "In our tests against HSE06 with spin–orbit coupling, r²SCAN's mean masses were 8% off for the electrons of 12 semiconductors and 13% off for the holes of nine, which were mostly too light."}, "notes": ["A carrier's mass is the harmonic mean over directions.", "The distance to the next band is the least at one k-point, among the states within 0.1 eV of the edge.", "Spin–orbit coupling on its heavy atoms can change the masses markedly.", "Coordinates of k are in the reciprocal axes of the conventional cell.", "The remaining notes are on the crystal's structure and ground state.", "The gap in r²SCAN+rVV10 is typically 20 to 30% too narrow, by our tests."], "structure": {"cell": {"a": 6.111, "b": 13.779, "c": 6.105}, "sites": [["Rb", "4k", 0.25, 0.25, 0.2643], ["Au", "2a", 0, 0, 0], ["Au", "2c", 0.5, 0, 0.5], ["Zr", "2b", 0, 0.5, 0], ["Se", "8l", 0.2394, 0.3895, 0.7617]], "relaxed_in": "r²SCAN+rVV10", "starting_structure": "a calculated one from the Open Quantum Materials Database"}, "values": {"electron_mass_mₑ": 0.28, "electron_masses_by_direction_mₑ": {"along b": 0.25, "along a": 0.28, "along c": 0.31}, "electron_density_of_states_mass_mₑ": 0.27, "effective_density_of_conduction_states_at_300_K_per_cm3": 3.4e+18, "conduction_bottom_at": "Γ", "distance_to_the_next_conduction_band_eV": 1.21, "hole_mass_mₑ": 0.77, "hole_masses_by_direction_mₑ": {"along a": 0.52, "along c": 0.58, "along b": 4.0}, "hole_density_of_states_mass_mₑ": 2.2, "effective_density_of_valence_states_at_300_K_per_cm3": 8.4e+19, "valence_top_at": "zone-boundary point k = (0.5, 0.5, 0.5)", "distance_to_the_next_valence_band_eV": 0.28}, "ground_state": {"method": "r²SCAN+rVV10", "program": "dft", "energy_above_hull_meV_per_atom": 46, "magnetic_order": "none"}, "run_times": {"this_property": ["r²SCAN+rVV10 single point with band energies, 2 runs (9 atoms, 36 k-points): 14 s (bands at 1 k-point) and 23 s (bands at 42 k-points) on 4 vCPUs (Intel Xeon).", "r²SCAN+rVV10 single point with band energies, 5 runs (9 atoms, 36 k-points): from 17 s (bands at 210 k-points) to 55 s (bands at 320 k-points) on 16 vCPUs (Intel Xeon), summing to 2.2 min.", "BoltzTraP2, band interpolation and Boltzmann transport (9 atoms, 4 bands, 680 irreducible k-points): 14 s on 4 vCPUs (Intel Xeon).", "Together these used 39 vCPU-minutes."]}}